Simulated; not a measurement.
{"formula": "Na6SrI8", "space_group": "Fm-3m", "property": "band gap", "method": {"name": "HSE06, without phonons or spin–orbit coupling, but for the values that name the coupling", "program": "dft"}, "notes": ["The change that spin–orbit coupling makes to the gap is from HSE06 made self-consistent with it."], "structure": {"cell": {"a": 12.84}, "sites": [["Na", "24d", 0, 0.25, 0.25], ["Sr", "4a", 0, 0, 0], ["I", "8c", 0.25, 0.25, 0.25], ["I", "24e", 0.2536, 0, 0]], "relaxed_in": "r²SCAN+rVV10", "starting_structure": "a calculated one from the Alexandria database"}, "values": {"band_gap_eV": 4.78, "gap_type": "direct", "valence_top_at": "Γ", "conduction_bottom_at": "Γ", "least_direct_gap_eV": 4.78, "band_gap_with_spin_orbit_eV": 4.41, "least_direct_gap_with_spin_orbit_eV": 4.41}, "ground_state": {"method": "r²SCAN+rVV10", "program": "dft", "energy_above_hull_meV_per_atom": 7, "band_gap_eV": 4.45, "band_gap_with_spin_orbit_eV": 4.12, "magnetic_order": "none"}, "notes_on_the_results": {"on_the_method": {"known_error": "In our tests on ten ionic halides to which it gave 4 to 6 eV, HSE06 was 1.1 to 2.6 eV narrower than the measured band gap."}}, "run_times": {"this_property": ["HSE06 single point with band energies (15 atoms, 2×2×2 k-mesh, bands at 1 k-point): 14 s on 16 vCPUs (Intel Xeon).", "HSE06 single point (15 atoms, 2×2×2 k-mesh): 12 s on 16 vCPUs (Intel Xeon).", "HSE06+SOC single point (15 atoms, 2×2×2 k-mesh): 72 s on 16 vCPUs (Intel Xeon).", "Together these used 26 vCPU-minutes."]}}